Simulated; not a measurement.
{"formula": "ThTl3", "space_group": "Pm-3m", "property": "Bader charges", "method": {"name": "r²SCAN, with Bader's analysis of the density", "program": "our DFT code", "known_error": "In our tests on over 100 crystals, our DFT code's and VASP's mean charges of an element differed by 0.01 e in the median, and by about 0.3 e at most, in perchlorates, where our DFT code's match a calculation with all the electrons."}, "notes": ["A Bader charge is not an oxidation state: in a salt it's usually smaller, and in an alloy it also counts how the atoms share the space.", "Our own script averages the atoms' charges, and gives any maximum of the density on a bond between two like atoms of a non-metal or metalloid to those atoms.", "Electrons between the atoms, as in an electride, count as an atom's unless the density has a maximum there.", "The values leave out spin–orbit coupling."], "values": {"mean_charges_e": {"Th": 1.55, "Tl": -0.52}, "mean_basin_volumes_Å3": {"Th": 25.7, "Tl": 28.4}}, "structure": {"cell": {"a": 4.805}, "sites": [["Th", "1a", 0, 0, 0], ["Tl", "3c", 0, 0.5, 0.5]], "relaxed_in": "r²SCAN", "starting_structure": "a calculated one from the Materials Project"}, "ground_state": {"method": "r²SCAN", "program": "our DFT code", "energy_above_hull_meV_per_atom": 0, "magnetic_order": "none"}, "run_times": {"this_property": ["Our DFT code, r²SCAN single point with Bader charges (4 atoms, 2,048 k-points): 8 s on 4 vCPUs (AMD EPYC)."]}}